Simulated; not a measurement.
{"formula": "Ta2RhPt", "space_group": "I4/mmm", "property": "orbital make-up of the electronic states", "method": {"name": "r²SCAN, with Löwdin's projections of the states", "program": "our DFT code", "known_error": "In our tests on 61 crystals, our DFT code and VASP agreed within 0.05 eV on a centre and 1 point on a share nine times in ten, but another choice of orbitals often changes a share by 10 to 60% of itself, and typically moves a centre by 0.1 eV, or by 0.3 for an early metal's d and 0.7 for a metal's p."}, "notes": ["Our DFT code projects the states on free atoms' orbitals, made orthogonal by Löwdin's method, and our own script averages over energy, so counts and shares are approximate.", "A shell's centre is the mean energy of the middle 80% of its filled states, over all its element's atoms, and its marks are the means around their 10% and 90% points. Its count includes its share of the bonds, so a formally empty shell has one too.", "Energies are from the Fermi level, and states are counted down to −12 eV, or −17 for Ta 5d. A shell may have gaps between its marks, so its centre is a mean and needn't be a level. Weight in a distant band can pull a mark far out, and the centre too.", "Densities of states are of both spins, and are converged to about 5%, except beside narrow peaks and in dips. Those at the Fermi level are averaged over about 0.1 eV, so beside a steep edge they take in its tail.", "The rest of the states lies in shells that aren't named, such as most elements' outer s, or in no orbital, as between the atoms. Most metals' empty p shells aren't projected on, so their neighbours' counts and shares take in part of that weight.", "These states are calculated without spin–orbit coupling, which would split Pt 5d and Ta 5d."], "structure": {"cell": {"a": 3.989, "c": 7.966}, "sites": [["Ta", "4d", 0, 0.5, 0.25], ["Rh", "2a", 0, 0, 0], ["Pt", "2b", 0, 0, 0.5]], "relaxed_in": "r²SCAN", "starting_structure": "a calculated one from the Alexandria database"}, "values": {"filled_shells": {"Ta 5d": {"electrons_per_atom": 4.0, "centre_eV": -2.67, "lower_mark_eV": -5.7, "upper_mark_eV": -0.5}, "Rh 4d": {"electrons_per_atom": 8.2, "centre_eV": -3.11, "lower_mark_eV": -5.4, "upper_mark_eV": -1.3}, "Pt 5d": {"electrons_per_atom": 8.8, "centre_eV": -4.36, "lower_mark_eV": -5.8, "upper_mark_eV": -2.0}}, "states_at_the_fermi_level_per_eV_per_atom": 0.62, "mean_states_per_eV_per_atom_in_ranges_from_the_fermi_level": {"−1.5 to 0 eV": 0.85, "−0.3 to 0 eV": 0.65, "0 to 0.3 eV": 0.58, "0 to 1.5 eV": 0.63}, "shares_at_the_fermi_level_percent": {"Ta 5d": 66, "Rh 4d": 13, "Pt 5d": 7, "the rest": 13}, "states_at_the_fermi_level_per_eV_per_atom_of_its_element": {"Ta 5d": 0.83, "Rh 4d": 0.33, "Pt 5d": 0.18}}, "ground_state": {"method": "r²SCAN", "program": "our DFT code", "energy_above_hull_meV_per_atom": 0, "magnetic_order": "none"}, "notes_on_the_results": {"notes": ["Within 1.5 eV of the Fermi level the density of states, per eV and atom and averaged over about 0.1 eV, is highest (1.14) at −1.20 eV. Within 1.5 eV of the Fermi level it is lowest (0.49) at +0.55 eV."]}, "run_times": {"this_property": ["Our DFT code, r²SCAN single point with density of states (4 atoms, 10×10×10 k-mesh, 18×18×18 k-mesh for the density of states): 24 s on 4 vCPUs (AMD EPYC)."]}}